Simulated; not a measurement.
{"formula": "C16H12N2O8", "space_group": "P-1", "property": "point defect", "of": {"defect": "Cl on O's site", "site": ["O", "2i", 0.3112, 0.172, 0.7237]}, "method": {"name": "HSE06 supercell at one k-point, with the atoms held where r²SCAN+rVV10 left them after a search in PBEsol, and corrected for its size", "program": "VASP 6.6.1, with our DFT code for the band gap and the permittivities, and pydefect 0.10.1 for the correction"}, "notes": ["Charges from +1 to −1 were calculated, in a supercell of 152 atoms whose images lie 10.2 Å apart. There, at one mean-value k-point, away from Γ, VASP relaxed twelve defect structures with PBEsol, and then, with r²SCAN+rVV10, the best at each charge that the defect held. A relaxation stops, often at its first step in the second functional, once it is predicted to gain under 4 meV more in the first or 8 meV in the second, and that gain is counted. One that runs out of steps may have up to 50 meV left. The size correction (after Kumagai and Oba) uses a static permittivity of 2.9 to 4.4 by axis. Of three sites it is on the one that is lowest at a charge of +1, by 0.24 and 0.59 eV in PBEsol. Its other charges were started only there, and on another site its levels may differ. Of the eight sites that O has, only three were calculated.", "Only the nearest neighbours are listed, so longer bonds may be left out.", "The remaining notes are on the crystal's structure and ground state.", "In a crystal of molecules, the gap in r²SCAN+rVV10 was typically 35 to 45% narrower than by G₀W₀ in our tests."], "caution": "Some of these results are doubtful; see the notes after them.", "structure": {"cell": {"a": 8.009, "b": 9.905, "c": 10.643, "alpha": 109.5, "beta": 95.32, "gamma": 111.68}, "sites": [["C", "2i", 0.0116, 0.2828, 0.444], ["C", "2i", 0.0396, 0.1712, 0.6302], ["C", "2i", 0.0665, 0.7506, 0.7943], ["C", "2i", 0.0426, 0.8982, 0.2849], ["C", "2i", 0.0543, 0.7821, 0.4536], ["C", "2i", 0.1078, 0.7974, 0.6879], ["C", "2i", 0.0997, 0.3767, 0.2259], ["C", "2i", 0.139, 0.4185, 0.1068], ["C", "2i", 0.1739, 0.4163, 0.4631], ["C", "2i", 0.2208, 0.4602, 0.3558], ["C", "2i", 0.2228, 0.922, 0.2784], ["C", "2i", 0.2365, 0.8097, 0.4455], ["C", "2i", 0.3068, 0.1416, 0.0555], ["C", "2i", 0.3188, 0.875, 0.3579], ["C", "2i", 0.3169, 0.9986, 0.1908], ["C", "2i", 0.343, 0.5871, 0.0243], ["H", "2i", 0.0346, 0.0654, 0.7749], ["H", "2i", 0.1632, 0.8132, 0.8945], ["H", "2i", 0.2358, 0.8995, 0.7074], ["H", "2i", 0.198, 0.155, -0.0012], ["H", "2i", 0.2393, 0.6222, 0.9903], ["H", "2i", 0.3157, 0.7778, 0.5093], ["H", "2i", 0.3504, 0.5604, 0.3751], ["H", "2i", 0.3689, 0.0774, 0.9861], ["H", "2i", 0.343, 0.4882, 0.9393], ["H", "2i", 0.4144, 0.2565, 0.1268], ["H", "2i", 0.4579, 0.8895, 0.3511], ["H", "2i", 0.4789, 0.686, 0.0662], ["O", "2i", 0.0338, 0.3457, 0.993], ["O", "2i", 0.2169, 0.0548, 0.1336], ["O", "2i", 0.2496, 0.5005, 0.6999], ["O", "2i", 0.3112, 0.172, 0.7237], ["O", "2i", 0.2967, 0.2162, 0.5384], ["O", "2i", 0.3016, 0.5416, 0.1375], ["O", "2i", 0.4467, 0.6262, 0.6071], ["O", "2i", 0.4685, 0.0099, 0.1737], ["N", "2i", 0.2288, 0.1885, 0.6306], ["N", "2i", 0.2994, 0.5207, 0.5994]], "relaxed_in": "r²SCAN+rVV10", "starting_structure": "a measured one from the Crystallography Open Database"}, "values": {"host_band_gap_eV": 3.24, "stable_charges": [1, 0], "transition_levels": [{"charges": "+1/0", "above_valence_band_eV": 0.94, "below_conduction_band_eV": 2.3}]}, "ground_state": {"method": "r²SCAN+rVV10", "program": "our DFT code", "energy_above_hull_meV_per_atom": 406, "magnetic_order": "none"}, "notes_on_the_results": {"notes": ["VASP then ran HSE06 on three of the defect's structures and on the perfect cell, with the atoms held. Those are the states that were stable in r²SCAN or might become so, and the hybrid hasn't tested any other charge. The valence-band top is the perfect cell's highest level, moved by r²SCAN's step from its k-point to the true top, and the gap of 3.2 eV is HSE06's by our DFT code.", "As the Fermi level rises through the gap, the defect's charge goes from +1 to 0. (+1/0) lies 0.94 eV above the valence-band top and 2.30 eV below the conduction-band bottom. No negative state was found to be stable in the gap (though the crossing (0/−1) lies only 0.25 eV inside the conduction band).", "Counting from the valence-band top, the study from r²SCAN+rVV10's energies, in the same gap, has (+1/0) at 1.02 eV; (0/−1) at 3.11 eV.", "At a charge of +1, it has 1 N at 1.77 Å, where O had 1 N at 1.23 Å, and lies 0.3 Å off the site. At a charge of 0, with one unpaired electron and 60% of the atoms' spin on one O and one N, it has 1 N at 1.79 Å, where O had 1 N at 1.23 Å, and lies 0.4 Å off the site.", "At a charge of +1, HSE06 leaves a force of 0.8 eV/Å, net of any in the perfect cell, on an atom, so that state might gain up to some tenths of an eV by relaxing.", "HSE06 often makes so wide a gap too narrow, by a few tenths of an eV or, in the widest, by over 2 eV, so levels may lie further from one edge or both than is given, and one just inside the true gap may be missed.", "The remaining notes are on the crystal's structure and ground state.", "Its volume ends 5% smaller than in the measured structure from which it began. The calculation leaves out thermal and zero-point expansion."], "on_the_method": {"known_error": "Twenty donors' levels were 0.13 eV from measured ones on average, but the eight deeper than 0.1 eV were 0.3 off and the worst 1.2."}}, "run_times": {"this_property": ["Our DFT code, r²SCAN single point, 2 runs (76 atoms): 18 s (18 k-points) and 54 s (60 k-points) on 16 vCPUs (Intel Xeon).", "Our DFT code, r²SCAN single point with band energies, 3 runs (76 atoms): from 26 s (36 k-points, bands at 4 k-points) to 76 s (18 k-points, bands at 70 k-points) on 16 vCPUs (Intel Xeon), summing to 2.5 min.", "Our DFT code, HSE06 single point with band energies (76 atoms, 12 k-points, bands at 4 k-points): 7.5 min on 32 vCPUs (Intel Xeon).", "Our DFT code, r²SCAN DFPT Γ-point phonons, permittivity and Born charges with their ground state (76 atoms, 36 k-points, further k-points of its own for the field's response): 13 min on 16 vCPUs (Intel Xeon).", "pydefect, finite-size charge corrections, 13 runs: 2 to 4 s each on 4 vCPUs, summing to 35 s.", "Its runs, timed or not, include those on the perfect crystal, and the semilocal search for the defect's structures."]}}